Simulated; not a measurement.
{"formula": "MnMoO4", "space_group": "P2/c", "property": "the electronic and static permittivities, Born charges and optical vibrations at Γ", "method": {"name": "the dielectric response, starting from the crystal as relaxed in PBEsol", "program": "our DFT code", "run_in": "PBEsol", "as_run": ["Our DFT code calculated the response to a field and the vibrations at Γ by perturbation theory in PBEsol, for the relaxed crystal, in its magnetic order."], "by_quantity": ["birefringence: PBEsol, of the electrons alone, at long wavelengths; in size", "refractive index: PBEsol, of the electrons alone, at long wavelengths"], "in_general": "Perturbation theory gives the electronic permittivity and, except in most magnets, the Born charges. Where it can't take the ground state's functional, another stands in. Harmonic vibrations give the ions' part. Against measurements, r²SCAN's electronic permittivity was typically 5% off (HSE06's 2%), at worst 31% high or 66% low, and the top frequency 3%. Across 120 crystals, r²SCAN's static permittivity was typically 4% off below 20, and 21% above. Our DFT code gives the electrons' response and force constants. A repeat uses VASP. Our own scripts take slopes where runs give only forces or Berry phases, impose symmetry and sum rules, find the modes, and apply Gonze and Lee's formulas.", "caveats": ["In our tests r²SCAN's ε∞ was 7% above measurement in GaAs, but 29% in Cu₂O, whose band edge has d states.", "This is the dense wolframite form. The usual form is in C2/m, and is calculated apart."]}, "notes": ["Our DFT code calculated the response to a field and the vibrations at Γ by perturbation theory in PBEsol, for the relaxed crystal, in its magnetic order."], "caution": "Some of these results are doubtful; see the notes after them.", "values": {"electronic_permittivity": 20.21, "static_permittivity": 35.0, "refractive_index": 4.495, "birefringence": 1.189, "lowest_optical_vibration_at_Γ_in_cm⁻¹": 125, "highest_vibration_at_Γ_without_the_longitudinal_shift_in_cm⁻¹": 701, "highest_vibration_at_Γ_with_the_longitudinal_shift_in_cm⁻¹": 704}, "structure": {"cell": {"a": 4.63, "b": 5.631, "c": 4.926, "beta": 90.58}, "sites": [["Mn", "2e", 0, 0.1716, 0.25], ["Mo", "2f", 0.5, 0.679, 0.25], ["O", "4g", 0.2374, 0.1212, 0.5949], ["O", "4g", 0.2773, 0.3898, 0.0659]], "relaxed_in": "PBEsol", "starting_structure": "a calculated one from the Materials Project"}, "notes_on_the_results": {"notes": ["Electronic permittivity ε∞, with the ions held: 14.98 along b, and from 20.02 to 25.61 in the plane of a and c, with a mean of 20.21. Well below the gap and above the vibrations, the mean gives a refractive index of 4.495, and the birefringence is 1.189. In PBEsol, whose gaps are usually too narrow, the least direct gap is only 0.65 eV, so the index and the figures that follow from it may be too large. In our tests r²SCAN's ε∞ was 7% above measurement in GaAs, but 29% in Cu₂O, whose band edge has d states.", "Born charges in e, as means over directions: Mn +2.54 (principal values +2.21, +2.29 and +3.13), Mo +7.28 (principal values +5.81, +6.74 and +9.28), O1 −2.06 (principal values −3.74, −1.47 and −0.97), O2 −2.85 (principal values −4.60, −3.00 and −0.95).", "Static permittivity, with the ions free and the cell held: 23.3 along b, and from 37.7 to 43.8 in the plane of a and c, with a mean of 35.0. Of the 14.7 that the ions add to the mean, 3.21 comes from the vibration at 276 cm⁻¹ (kinetic energy 57% O, 22% Mn and 21% Mo), 2.49 from that at 500 cm⁻¹ (82% O and 18% Mo) and 2.00 from that at 217 cm⁻¹ (48% Mn, 33% O and 19% Mo). The lowest vibration that adds 0.1 or more is at 183 cm⁻¹ (61% O and 34% Mn), and adds 0.60. The polar vibrations' mean frequency, weighted by what each adds and taken over inverse squares, is 289 cm⁻¹.", "Optical vibrations at Γ, without the longitudinal shift, run from 125 to 701 cm⁻¹, and number 33. The lowest one's kinetic energy is 69% Mo, 20% Mn and 11% O, and the highest one's 90% O. With the field that a long polar wave brings, the highest frequency in any direction is 704 cm⁻¹, and that vibration's kinetic energy is 80% O and 20% Mo."], "on_the_method": {"caveats": ["In PBEsol, whose gaps are usually too narrow, the least direct gap is only 0.65 eV, so the index and the figures that follow from it may be too large."]}}, "run_times": {"this_calculation": ["Our DFT code, PBEsol DFPT Γ-point phonons, permittivity and Born charges with their ground state (24 atoms, 150 k-points, 720-point k-mesh for the field's response in a reduced basis, spin-polarised): 81 min on 16 vCPUs (AMD EPYC)."]}}